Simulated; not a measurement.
{"series": "Capture at the (0/-1) level of Se on an anion's site, in several hosts", "what_changes": "the host", "about": "These values are gathered from the members' own records, and the series may have further members that aren't given here. A pair of members is compared in the methods that have both. The methods disagree on it if two put it in opposite orders, each by more than any stated margin, and it's otherwise too close to tell if one is within that margin. Signs are counted likewise. A percentage is null where the mean size is within the margin. Agreement between methods doesn't show that they're right.", "quantities": [{"quantity": "the level above the valence band, in eV", "methods_and_checks": ["DFT, in supercells of 120 to 224 sites, with the screened hybrid HSE06, r²SCAN with 1/ε∞ of exact exchange (DD-r²SCAN), the middle-range hybrid HISS and plain r²SCAN. Each has its own band edges and its own curves, along the line between the two charges' minima. A small v is a vacancy. HSE06's levels passed their lab check, missing 55 measured ones, mostly in Si, Ge and GaN, by 0.13 eV on average (10% of the gap), while HISS's and r²SCAN's failed it. HSE06's differences within a host missed by 0.14 eV, nearly their own mean size, its only three in oxides were about 0.4 eV too shallow, and no gate oxide or silicon nitride was checked."], "members": [{"member": "Se_O in monoclinic ZrO₂", "note": "It lies on site 2 of O's 2 kinds (3 Zr at a mean 2.09 Å in the crystal). It's outside the gap in r²SCAN.", "HSE06": 5.05, "DD-r²SCAN": 5.48, "HISS": 5.77, "r²SCAN": 4.2}, {"member": "Se_O in monoclinic HfO₂", "note": "It lies on site 2 of O's 2 kinds (3 Hf at a mean 2.08 Å in the crystal). It's outside the gap in r²SCAN.", "HSE06": 5.52, "DD-r²SCAN": 6.04, "HISS": 6.28, "r²SCAN": 4.66}, {"member": "Se_N in β-Si₃N₄", "note": "It lies on site 1 of N's 2 kinds (3 Si at a mean 1.73 Å in the crystal). 0 is never the stable charge.", "HSE06": 3.56, "DD-r²SCAN": 4.32, "HISS": 4.28, "r²SCAN": 3.01}], "agreement": {"margin": 0.03, "all methods": {"on_each_member's_sign": {"agree": 3, "disagree": 0}, "on_each_pair's_order": {"agree": 3, "disagree": 0}}, "DD-r²SCAN against HSE06": {"on_each_member's_sign": {"agree": 3, "disagree": 0}, "on_each_pair's_order": {"agree": 3, "disagree": 0}, "mean_difference": 0.57, "mean_absolute_difference_as_percent_of_the_mean_size": 12.1, "mean_absolute_difference_in_changes_between_members_as_percent_of_their_mean_size": 16.8}, "HISS against HSE06": {"on_each_member's_sign": {"agree": 3, "disagree": 0}, "on_each_pair's_order": {"agree": 3, "disagree": 0}, "mean_difference": 0.733, "mean_absolute_difference_as_percent_of_the_mean_size": 15.6, "mean_absolute_difference_in_changes_between_members_as_percent_of_their_mean_size": 2.0}, "r²SCAN against HSE06": {"on_each_member's_sign": {"agree": 3, "disagree": 0}, "on_each_pair's_order": {"agree": 3, "disagree": 0}, "mean_difference": -0.753, "mean_absolute_difference_as_percent_of_the_mean_size": 16.0, "mean_absolute_difference_in_changes_between_members_as_percent_of_their_mean_size": 15.8}}}, {"quantity": "the mean of the two charges' relaxation energies, in eV", "methods_and_checks": ["DFT, in supercells of 120 to 224 sites, with the screened hybrid HSE06, r²SCAN with 1/ε∞ of exact exchange (DD-r²SCAN), the middle-range hybrid HISS and plain r²SCAN. Each has its own band edges and its own curves, along the line between the two charges' minima. A small v is a vacancy. These missed their lab check: 20 in HSE06, mostly in GaN, were too large by 0.17 eV on average (53% of their mean), as an offset and not a factor, though changes within a host were good to 28%."], "members": [{"member": "Se_O in monoclinic ZrO₂", "note": "It lies on site 2 of O's 2 kinds (3 Zr at a mean 2.09 Å in the crystal). HSE06's, DD-r²SCAN's, HISS's and r²SCAN's rest on an extended curve.", "HSE06": 0.75, "DD-r²SCAN": 0.77, "HISS": 0.83}, {"member": "Se_O in monoclinic HfO₂", "note": "It lies on site 2 of O's 2 kinds (3 Hf at a mean 2.08 Å in the crystal). HSE06's, DD-r²SCAN's, HISS's and r²SCAN's rest on an extended curve.", "HSE06": 0.8, "DD-r²SCAN": 0.86, "HISS": 0.88}, {"member": "Se_N in β-Si₃N₄", "note": "It lies on site 1 of N's 2 kinds (3 Si at a mean 1.73 Å in the crystal). 0 is never the stable charge.", "HSE06": 1.32, "DD-r²SCAN": 1.37, "HISS": 1.41, "r²SCAN": 1.26}]}, {"quantity": "the classical barrier to capturing an electron, in eV, where the level is in the gap and the curves give one under 2.5", "methods_and_checks": ["DFT, in supercells of 120 to 224 sites, with the screened hybrid HSE06, r²SCAN with 1/ε∞ of exact exchange (DD-r²SCAN), the middle-range hybrid HISS and plain r²SCAN. Each has its own band edges and its own curves, along the line between the two charges' minima. A small v is a vacancy. These missed their lab check: half of 16 in HSE06 were 0.12 to 2.3 eV where the measured activation energy is under 0.09, so a high one doesn't show that the real capture is slow."], "members": [{"member": "Se_O in monoclinic ZrO₂", "note": "It lies on site 2 of O's 2 kinds (3 Zr at a mean 2.09 Å in the crystal). HSE06's, DD-r²SCAN's and HISS's rest on an extended curve.", "HSE06": 0.07, "DD-r²SCAN": 0.01, "HISS": 0.06}, {"member": "Se_O in monoclinic HfO₂", "note": "It lies on site 2 of O's 2 kinds (3 Hf at a mean 2.08 Å in the crystal). HSE06's and DD-r²SCAN's rest on an extended curve.", "DD-r²SCAN": 0.01, "HISS": 0.08}, {"member": "Se_N in β-Si₃N₄", "note": "It lies on site 1 of N's 2 kinds (3 Si at a mean 1.73 Å in the crystal). 0 is never the stable charge.", "r²SCAN": 0.09}]}]}